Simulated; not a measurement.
{"formula": "BaPu(BO3)2", "space_group": "R-3", "property": "effective masses", "method": {"name": "r²SCAN without spin–orbit coupling or phonons, as the bare bands' conductivity masses, averaged over each edge's carriers at 300 K", "program": "The DFT code and BoltzTraP2 26.3.1"}, "notes": ["A carrier's mass is the harmonic mean over directions.", "The distance to the next band is the least at one k-point, among the states within 0.1 eV of the edge.", "A density-of-states mass is that of one band with both spins which would hold as many carriers.", "The moments are held in their order, which a real crystal may have lost at 300 K. Another order, even of nearly the same energy, can halve or double a heavy mass.", "Values are capped at 50 mₑ. A heavier mass is only rough, and the interpolation's noise can make it far too light.", "In reality an actinide's 5f bands are much changed by spin–orbit coupling and by correlation, which are left out, so the figures for any edge that is made of them are only a rough guide.", "The remaining notes are on the crystal's structure and ground state.", "A partly filled 5f shell has several states in r²SCAN, and a calculation can end in one that is up to 0.1 eV per atom above the lowest, with another gap and another ranking of the magnetic orders.", "r²SCAN puts the filled 5f levels of plutonium too high and the empty ones too low, so the real gap may be much wider than r²SCAN's, as it was by 1.5 to 2 eV in our tests of three dioxides.", "r²SCAN can choose the wrong magnetic order, or give one to a crystal that really has none."], "caution": "Some of these results are doubtful; see the notes after them.", "structure": {"cell": {"a": 5.261, "c": 17.935}, "sites": [["Ba", "3a", 0, 0, 0], ["Pu", "3b", 0, 0, 0.5], ["B", "6c", 0, 0, 0.2409], ["O", "18f", 0.0456, 0.4434, 0.9089]], "relaxed_in": "r²SCAN", "starting_structure": "a calculated one from the Alexandria database"}, "values": {"electron_mass_mₑ": 3.8, "electron_masses_by_direction_mₑ": {"in the ab plane": 2.6, "along c": "over 50"}, "electron_density_of_states_mass_mₑ": 3.6, "effective_density_of_conduction_states_at_300_K_per_cm3": 1.7e+20, "conduction_bottom_at": "Γ", "distance_to_the_next_conduction_band_of_its_spin_eV": 0.32, "distance_to_the_conduction_bottom_of_the_other_spin_eV": 1.28, "hole_mass_mₑ": 8.5, "hole_masses_by_direction_mₑ": {"in the ab plane": 5.8, "along c": "over 50"}, "hole_density_of_states_mass_mₑ": 6.8, "effective_density_of_valence_states_at_300_K_per_cm3": 4.4e+20, "valence_top_at": "Γ", "distance_to_the_next_valence_band_of_its_spin_eV": 0.18, "distance_to_the_valence_top_of_the_other_spin_eV": 1.16}, "ground_state": {"method": "r²SCAN", "program": "dft", "energy_above_hull_meV_per_atom": 57, "magnetic_order": "ferromagnetic", "kind_of_order_is_decided_in_this_method": false}, "notes_on_the_results": {"notes": ["Electrons, whose edge lies at Γ: 2.57 mₑ in the ab plane and 160 along c, with a harmonic mean of 3.82. Their density-of-states mass, that of one band with both spins which would hold as many carriers as all their valleys do, is 3.63 mₑ. At the edge's own wavevector, the next band of its spin lies 0.51 eV higher. Among the states within 0.1 eV of the edge, that vertical distance falls to about 0.32 eV. The other spin's edge lies about 1.28 eV higher.", "Holes, whose edge lies at Γ: 5.85 mₑ in the ab plane and 110 along c, with a harmonic mean of 8.54. Their density-of-states mass, that of one band with both spins which would hold as many carriers as all their valleys do, is 6.76 mₑ. At the edge's own wavevector, the next band of its spin lies 0.22 eV lower. Among the states within 0.1 eV of the edge, that vertical distance falls to about 0.18 eV. The other spin's edge lies about 1.16 eV lower.", "The gap of these bands, 1.24 eV, is well under HSE06's, 2.90, so their edges may be other states than the real ones, or have other shapes.", "The remaining notes are on the crystal's structure and ground state.", "The ground state's moments on plutonium are the spins alone, without the orbital moments that spin–orbit coupling brings. The real moments on plutonium, and their order, may be quite different, or they may vanish.", "The magnetic order is undecided, since the lowest states are too close to rank with confidence."], "on_the_method": {"known_error": "We have no test on magnets or on bands as narrow as its electrons' and holes', whose masses depend strongly on the functional, and whose real carriers often hop as small polarons."}}, "run_times": {"this_property": ["r²SCAN single point with band energies, 4 runs (10 atoms, 8×8×8 k-mesh, spin-polarised): from 15 s (bands at 74 k-points) to 50 s (bands at 320 k-points) on 16 vCPUs, summing to 2.3 min.", "BoltzTraP2, band interpolation and Boltzmann transport (10 atoms, 7 bands, 232 irreducible k-points): 5 s on 4 vCPUs (AMD EPYC).", "Together these used 37 vCPU-minutes."]}}